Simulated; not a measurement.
{"property": "adsorption energy", "adsorbate": "Cl2", "adsorbate_name": "chlorine", "adsorbate_formula": "Cl2", "surface": "a free monolayer of MoS₂", "series": ["Adsorption of the halogens on a free monolayer of MoS₂, changing the halogen", "Adsorption of chlorinating gases on a free monolayer of MoS₂, changing the gas", "Adsorption of Cl2 on layered materials, changing the material"], "definition": "The energy of the slab with one adsorbate, less those of the relaxed clean slab and the free adsorbate, so that a negative one means binding. It has no zero-point, thermal or spin–orbit term.", "method": "Plane-wave PAW DFT in our DFT code, with a dipole correction and Gaussian smearing of 0.01 eV, extrapolated to none. r²SCAN+rVV10 relaxed the slabs at a cutoff of 570 eV with a shifted 2×2 mesh. rev-vdW-DF2, RPBE-D3, HSE06-D3 and ωB97M-V are self-consistent single points on those structures, at 510 eV (570 for ωB97M-V). D3 is the dftd3 library's, with zero damping for RPBE and Becke–Johnson damping for HSE06. VASP 6.6.1 repeated the main single points at 600 eV, from two starts of the spins and with a free moment. The free adsorbate is in a box, at Γ. Our DFT code's cutoffs are the middle of a smooth edge, and its single points have its search for lower electronic states. The slab's runs have no spin, and that with the adsorbate was tested for a magnetic state.", "slab": "The sheet has the bulk crystal's lattice, and one atom is held so that it can't drift. Its cell has 32 S and 16 Mo, and one adsorbate on one side, which is 0.72 per nm².", "search": "The learned potential PET-MAD with D3 proposed poses from 80 starts and 24 further moves. DFT took a few steps in 5 trials, and went on to relax 3. The search was for the whole molecule, and didn't look for its reactions, whose products may lie much lower. Starts were put in contact, so a barrier may lie between the gas and a structure here.", "known_errors": "Against 9 measured energies of hydrocarbons, N₂ and CO on graphite or graphene, r²SCAN+rVV10 passed our check. It missed them by 0.01 eV on average (3% of their mean), and changes between like cases by 0.02 eV (7%). The other methods' errors in the energies were 6% in rev-vdW-DF2 and 6% in RPBE-D3. None of those adsorbates had Cl, so this case counts as unchecked. In 76 adsorptions of molecules on silicon and, less often, its oxide and nitride, mostly weak ones, the mean differences from our values corrected to CCSD(T) were 8% (0.05 eV) for r²SCAN+rVV10, 10% for rev-vdW-DF2, 12% for ωB97M-V, 15% for RPBE-D3 and 17% for HSE06-D3. In 70 random cases, two searches that were at least as thorough as this one differed by over 0.05 eV in five (by up to 1.2 eV, or about 50%), and in a sixth only one of them found a minimum with the molecule whole. So a lower structure is missed in a few per cent or more. In 25 cases, 1.3 to 2 times the area moved the energy by 0.02 eV on average (1%), and 0.19 at most. In 27 cases on nine crystalline faces, a slab half as thick again moved it by 0.01 eV on average (1%) and 0.08 at most, but on rutile TiO₂(110) the thickness moved it by up to 0.3 eV (12%).", "adsorption_energy_eV": {"r²SCAN+rVV10": -0.26, "rev-vdW-DF2": -0.27, "RPBE-D3": -0.24, "HSE06-D3": -0.3, "ωB97M-V": -0.15, "r²SCAN+rVV10 in VASP": -0.26}, "agreement": "The 5 functionals agree on the sign. They span 0.15 eV, or 58% of r²SCAN+rVV10's value.", "in_r²SCAN+rVV10": {"geometry": {"about": "A bond here is a distance within 0.4 Å of the sum of two covalent radii, or 0.3 Å with H.", "binding": "No atom of it is within bonding distance of the surface, and it has no ordinary hydrogen bond.", "pair_that_comes_nearest_to_a_bond_ang": {"adsorbate Cl to surface S": 2.79}, "height_of_its_lowest_Cl_over_the_outermost_S_ang": 2.74, "its_most_changed_bonds_free_and_adsorbed_ang": {"Cl–Cl": [[1.99, 2.034]]}, "largest_move_in_the_slab_but_for_H_ang": {"S": 0.02}, "shortest_distance_to_its_periodic_images_ang": 12.55}, "parts_of_the_energy_eV": {"straining_the_slab": 0.0, "straining_the_adsorbate": 0.02, "joining_the_two_in_those_shapes": -0.28}, "rVV10's_term_within_the_whole_eV": -0.13, "bader_charges_e": {"net_on_the_adsorbate's_atoms": -0.09}, "dipole_of_the_free_adsorbate_debye": 0.0, "shift_of_the_vacuum_level_on_adsorption_eV": 0.27, "vibrations": {"about": "Harmonic and unscaled. The slab is fixed. Modes against the surface are rough, and those under 100 cm⁻¹ aren't listed.", "free_per_cm": [554], "adsorbed_per_cm": [455, 102, 101], "change_of_zero_point_energy_on_adsorption_eV": 0.01}, "structure": {"about": "In Å, from the slab's nearest atom, with z along the outward normal.", "cell_ang": [[12.693, 0.0, 0.0], [-6.346, 10.992, 0.0], [0.0, 0.0, 20.0]], "adsorbate": ["Cl 0.03 0.71 4.77", "Cl 0.02 0.36 2.77"], "nearest_atoms_of_the_slab": ["S 0.00 0.00 0.00", "S 1.59 2.75 0.03", "S -1.59 2.75 0.03", "S 3.17 0.00 0.03", "S -3.17 0.00 0.03", "S 1.59 -2.75 0.03", "S -1.59 -2.75 0.03", "Mo 1.59 0.92 -1.53", "Mo -1.59 0.92 -1.53", "Mo 0.00 -1.84 -1.53"]}}, "orbital_levels_from_the_vacuum_eV": {"about": "A thin slab's edges differ from a thick crystal's, and may be those of either face. An empty level within 1.2 eV of the vacuum is left out.", "r²SCAN+rVV10": {"clean_slab_over_the_whole_zone": {"highest_filled": -6.16, "lowest_empty": -4.4}, "free_adsorbate": {"highest_filled": -7.58, "lowest_empty": -4.12}, "clean_slab_on_the_mesh": {"highest_filled": -6.19, "lowest_empty": -4.34}, "with_the_adsorbate_on_the_mesh": {"highest_filled": -6.46, "lowest_empty": -4.61, "shares_of_those_on_the_adsorbate": [0.01, 0.0]}}, "HSE06": {"clean_slab_over_the_whole_zone": {"highest_filled": -6.38, "lowest_empty": -4.23}, "free_adsorbate": {"highest_filled": -8.32, "lowest_empty": -3.57}, "clean_slab_on_the_mesh": {"highest_filled": -6.44, "lowest_empty": -4.16}, "with_the_adsorbate_on_the_mesh": {"highest_filled": -6.68, "lowest_empty": -4.41, "shares_of_those_on_the_adsorbate": [0.0, 0.0]}}}, "runs_below": "They are those on the slab with its adsorbate, and any that ran out of memory. The references' had like inputs, and are left out with their warnings. The first steps were stopped after six on purpose, which our DFT code can call a failure.", "run_times": ["search for poses with the learned potential PET-MAD-S 1.6.0 and D3 (50 atoms): 239 s on 16 vCPUs (AMD EPYC).", "r²SCAN+rVV10 first steps from several poses in our DFT code, 2 runs (50 atoms): 95 to 357 s each on 8 vCPUs (AMD EPYC).", "r²SCAN+rVV10 relaxation in our DFT code, 3 runs (50 atoms): 39 to 305 s each on 8 vCPUs (AMD EPYC).", "r²SCAN+rVV10 forces at displaced structures, for vibrations, in our DFT code (50 atoms): 518 s on 8 vCPUs (AMD EPYC).", "r²SCAN+rVV10 single point in our DFT code, 2 runs (50 atoms): 506 to 554 s each on 8 vCPUs (AMD EPYC).", "rev-vdW-DF2 and RPBE single points in our DFT code (50 atoms): 52 s on 8 vCPUs (AMD EPYC).", "HSE06 single point in our DFT code (50 atoms): 15 s on one H200.", "ωB97M-V single point in our DFT code (50 atoms): 27 s on one H200."]}